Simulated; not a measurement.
{"formula": "GaAlSb2", "space_group": "P-4m2", "property": "a dopant's or impurity's charge states, levels and formation energy", "of": {"defect": "W on Ga's site"}, "series": ["Guests on Ga's site in GaAlSb2 (P-4m2)", "W on Ga's site in different crystals"], "results": {"r²SCAN+rVV10": {"method": {"name": "r²SCAN+rVV10 supercell at one k-point, searched from several starting structures in PBEsol, corrected for its size, and set against HSE06's band edges, with the energies of the states that are stable or nearly so from a larger supercell of 96 atoms at four k-points", "program": "VASP 6.6.1 for the supercells and the alignment of the band edges, and our DFT code for the host's permittivities, gap in HSE06 and competing phases, with our own scripts for the search, the relaxations and the size correction", "known_error": "As it's run here, against 33 measured levels of 4d and 5d metals on a site (21 in Si or Ge), this method was 0.18 eV off on average, or 14% of the gap (35% at worst), and mostly too high, where guessing mid-gap is 26% off. Any that it didn't find in the gap (5) count as at its edge. That passed our mark. The tests of the method as it's run here weren't blind: the calculation, and our rules for which values count, were refined after results on those cases had been seen, though nothing was fitted to them. Formation energies were checked only for 8 interstitial 3d metals in Si, and were 0.43 eV (16%) from measured ones on average, and mostly too low.", "formation_energies": "They are VASP's, all lowered by 0.03 eV, which is our DFT code's difference from it on single points at a charge of +1, each with its own elements. That is because VASP's PAW files here are lighter."}, "values": {"host_band_gap_in_HSE06_eV": 1.09, "stable_charges": [1, 0], "transition_levels": [{"charges": "+1/0", "above_valence_band_eV": 0.68, "below_conduction_band_eV": 0.41}], "formation_energy_with_fermi_level_at_valence_band_top_eV": {"+1": 3.04, "0": 3.72, "-1": 4.83, "-2": 6.44}, "formation_energy_with_fermi_level_in_mid_gap_eV": 3.58, "growth_for_these_energies": {"favours_the_defect": "most", "chemical_potentials_from_elements_at_0_K_eV": {"W": 0.0, "Ga": -0.41}, "in_equilibrium_with": ["elemental Sb", "elemental W", "solid GaSb from the Materials Project"]}, "unpaired_electrons": {"+1": 2, "0": null}, "capture_of_a_carrier": {"check_of_the_relaxation_energy": {"method": "r²SCAN+rVV10 in VASP, on its own structures, corrected for each cell's size", "in_the_first_supercell_at_one_k_point_eV": 0.06, "in_96_atoms_with_four_k_points_eV": 0.05}, "charge_before": 0, "captures": "hole", "zero_phonon_line_eV": 0.68, "relaxation_energy_eV": 0.06, "mean_phonon_energy_meV": null, "huang_rhys_factor": null, "classical_barrier_to_nonradiative_capture_eV": null, "emission_peak_if_radiative_eV": 0.62, "emission_width_at_300_K_eV": 0.13}}, "bader_charges": {"method": "Bader's partition of r²SCAN+rVV10's density in our DFT code, on VASP's structures and spins, in units of e. They are usually much smaller than formal charges.", "by_the_cell's_charge": {"+1": {"guest": 0.58, "atom_that_it_replaces": 0.4, "nearest_neighbours": [{"element": "Sb", "count": 4, "mean_charge": -1.06, "in_the_perfect_crystal": -1.12}]}, "0": {"guest": 0.5, "atom_that_it_replaces": 0.4, "nearest_neighbours": [{"element": "Sb", "count": 4, "mean_charge": -1.09, "in_the_perfect_crystal": -1.12}]}}}, "second_code": {"method": "Our DFT code repeated the stable states in r²SCAN+rVV10 as single points on VASP's structures and spins, with its own PAW files and its own energies of the elements. It then searched each for a lower electronic state, with the spin free and the atoms held. The structures, the band edges, any change in a larger supercell and any hydrogen-like estimate are taken from the first calculation, so those aren't checked.", "levels_above_valence_band": {"(+1/0)": {"VASP_eV": 0.68, "dft_eV": 0.7, "difference_as_percent_of_the_gap": 2.0}}, "formation_energy_from_the_elements_in_mid_gap": {"VASP_eV": 4.03, "dft_eV": 4.0, "difference_as_percent": -0.8}, "search_by_charge": {"+1": "It found no state more than 0.05 eV lower.", "0": "It found no state more than 0.05 eV lower."}}}, "HSE06": {"method": {"name": "HSE06 supercell at one k-point, with the atoms relaxed from where r²SCAN+rVV10 left them after a search in PBEsol, and also from where the other hybrid did, and corrected for its size, with r²SCAN+rVV10's changes of energy in a larger supercell of 96 atoms at four k-points", "program": "Our DFT code, after the semilocal runs in VASP 6.6.1, with our own scripts for the search, the relaxations and the size correction", "known_error": "As it's run here, against 33 measured levels of 4d and 5d metals on a site (21 in Si or Ge), this method was 0.12 eV off on average, or 10% of the gap (32% at worst), and mostly too high, where guessing mid-gap is 26% off. Any that it didn't find in the gap (6) count as at its edge. That passed our mark. The tests of the method as it's run here weren't blind: the calculation, and our rules for which values count, were refined after results on those cases had been seen, though nothing was fitted to them."}, "values": {"host_band_gap_eV": 1.09, "stable_charges": [1, 0, -1], "transition_levels": [{"charges": "+1/0", "above_valence_band_eV": 0.63, "below_conduction_band_eV": 0.46}, {"charges": "0/-1", "above_valence_band_eV": 0.99, "below_conduction_band_eV": 0.1}], "capture_of_a_carrier": {"check_of_the_relaxation_energy": {"method": "r²SCAN+rVV10 in VASP, on its own structures, corrected for each cell's size", "in_the_first_supercell_at_one_k_point_eV": 0.06, "in_96_atoms_with_four_k_points_eV": 0.05}, "charge_before": 0, "captures": "hole", "zero_phonon_line_eV": 0.63, "relaxation_energy_eV": 0.09, "mean_phonon_energy_meV": null, "huang_rhys_factor": null, "classical_barrier_to_nonradiative_capture_eV": null, "emission_peak_if_radiative_eV": 0.54, "emission_width_at_300_K_eV": 0.16}}}, "DD-RSH-CAM": {"method": {"name": "DD-RSH-CAM supercell at one k-point, with the atoms relaxed from where r²SCAN+rVV10 left them after a search in PBEsol, and corrected for its size, with r²SCAN+rVV10's changes of energy in a larger supercell of 96 atoms at four k-points", "program": "Our DFT code, after the semilocal runs in VASP 6.6.1, with our own scripts for the search, the relaxations and the size correction", "known_error": "As it's run here, against 31 measured levels of 4d and 5d metals on a site (21 in Si or Ge), this method was 0.17 eV off on average, or 13% of the gap (32% at worst), and mostly too high, where guessing mid-gap is 25% off. Any that it didn't find in the gap (6) count as at its edge. That passed our mark. It gave no value for 2 more. The tests of the method as it's run here weren't blind: the calculation, and our rules for which values count, were refined after results on those cases had been seen, though nothing was fitted to them."}, "values": {"host_band_gap_eV": 1.16, "stable_charges": [1, 0, -1], "transition_levels": [{"charges": "+1/0", "above_valence_band_eV": 0.59, "below_conduction_band_eV": 0.57}, {"charges": "0/-1", "above_valence_band_eV": 1.02, "below_conduction_band_eV": 0.14}]}}}, "formation_energy_from_the_elements_in_mid_gap": {"about": "The guest comes from its element at 0 K, and any atom that it replaces returns to its own, so no compound limits their chemical potentials. The Fermi level is in the middle of HSE06's gap, and each method has its own lowest charge there. The elements have r²SCAN's structures and magnetic orders in each method, but for weak moments and moves worth under 0.05 eV, and any change that r²SCAN found in a larger supercell is added in each. Unless it's noted otherwise, the r²SCAN and rev-vdW-DF2 values are VASP's, shifted by our DFT code's difference from it on single points in r²SCAN. The HSE06 value comes from the same code and supercells as its levels, with no dispersion forces. The rev-vdW-DF2 value comes from single points in VASP on r²SCAN's structures and spins, at each charge within 0.5 eV of the lowest in r²SCAN. HSE06's and rev-vdW-DF2's formation energies haven't been checked against measurements. HSE06's value rests on elemental W, and a hybrid is poorly suited to a metal with partly filled d bands.", "r²SCAN+rVV10": {"program": "VASP, shifted towards our DFT code", "charge": 1, "energy_eV": 4.0}, "HSE06": {"program": "our DFT code", "charge": 1, "energy_eV": 4.18, "by_charge_with_fermi_level_at_valence_band_top_eV": {"+1": 3.64, "0": 4.27, "−1": 5.25}}, "rev-vdW-DF2": {"program": "VASP, shifted towards our DFT code", "charge": 1, "energy_eV": 4.1}, "agreement": {"on_the_sign": "they agree", "spread_eV": 0.18, "spread_as_percent_of_the_mean_size": 4}}, "explaining_quantities": {"about": "These are for the first supercell, and the charges that came out stable, except those whose energy is only an estimate. Each functional relaxes from the last one's structure, and stops once it's predicted to gain under 8 meV more (16 in r²SCAN, after its first step), so distances may be a few hundredths of an Å off its own minimum, or still the last one's. One k-point can split bonds that should be equal, by as much as 6% for a soft centre in a narrow gap, and so a splitting of that size doesn't show a real distortion. A guest's move off its site may be false too. Orbitals are Kohn–Sham ones at the supercell's one k-point, which misses the band edges, and count from that functional's own valence-band top with no correction for the cell's charge, so they aren't transition levels. The nearest atoms needn't all be bonded.", "host_band_edges_on_r²SCAN+rVV10's_structure_with_the_mean_potentials_aligned": {"r²SCAN+rVV10": {"valence_band_top_eV": 0.0, "conduction_band_bottom_eV": 0.73}, "HSE06": {"valence_band_top_eV": -0.23, "conduction_band_bottom_eV": 0.86}}, "host_static_permittivity_in_r²SCAN_principal_values": [13.6, 13.6, 13.6], "r²SCAN+rVV10": {"moments_and_shares": "within VASP's atomic spheres", "nearest_atoms_of_the_replaced_atom_Å": {"Sb": [2.65, 2.65, 2.65, 2.65]}, "by_charge": {"+1": {"nearest_atoms_Å": {"Sb": [2.67, 2.67, 2.67, 2.67]}, "guest_off_its_site_Å": 0.06, "largest_move_of_a_host_atom_Å": 0.08, "the_cell's_moment_μB": 2, "moment_on_the_guest_μB": 1.73, "highest_filled_orbital": {"eV": -0.34, "percent_on_the_guest": 7}, "lowest_empty_orbital": {"eV": 0.74, "percent_on_the_guest": 53}}, "0": {"is_settled": false, "nearest_atoms_Å": {"Sb": [2.64, 2.64, 2.65, 2.65]}, "guest_off_its_site_Å": 0.01, "largest_move_of_a_host_atom_Å": 0.03, "the_cell's_moment_μB": 1, "moment_on_the_guest_μB": 0.9, "highest_filled_orbital": {"eV": 0.41, "percent_on_the_guest": 72}, "lowest_empty_orbital": {"eV": 0.95, "percent_on_the_guest": 76}}}}, "HSE06": {"moments_and_shares": "Hirshfeld's and Voronoi's, in our DFT code", "nearest_atoms_of_the_replaced_atom_Å": {"Sb": [2.65, 2.65, 2.66, 2.66]}, "by_charge": {"+1": {"nearest_atoms_Å": {"Sb": [2.66, 2.66, 2.66, 2.67]}, "guest_off_its_site_Å": 0.04, "largest_move_of_a_host_atom_Å": 0.07, "the_cell's_moment_μB": 2, "moment_on_the_guest_μB": 1.77, "highest_filled_orbital": {"eV": -0.37, "percent_on_the_guest": 4}, "lowest_empty_orbital": {"eV": 1.02, "percent_on_the_guest": 35}}, "0": {"nearest_atoms_Å": {"Sb": [2.64, 2.64, 2.64, 2.64]}, "guest_off_its_site_Å": 0.01, "largest_move_of_a_host_atom_Å": 0.03, "the_cell's_moment_μB": 1, "moment_on_the_guest_μB": 0.88, "highest_filled_orbital": {"eV": 0.27, "percent_on_the_guest": 51}, "lowest_empty_orbital": {"eV": 1.35, "percent_on_the_guest": 32}}, "-1": {"nearest_atoms_Å": {"Sb": [2.7, 2.7, 2.7, 2.7]}, "guest_off_its_site_Å": 0.07, "largest_move_of_a_host_atom_Å": 0.11, "the_cell's_moment_μB": 4, "moment_on_the_guest_μB": 2.85, "highest_filled_orbital": {"eV": 0.64, "percent_on_the_guest": 39}, "lowest_empty_orbital": {"eV": 1.54, "percent_on_the_guest": 37}}}}, "DD-RSH-CAM": {"moments_and_shares": "Hirshfeld's and Voronoi's, in our DFT code", "nearest_atoms_of_the_replaced_atom_Å": {"Sb": [2.66, 2.66, 2.66, 2.66]}, "by_charge": {"+1": {"nearest_atoms_Å": {"Sb": [2.65, 2.66, 2.66, 2.66]}, "guest_off_its_site_Å": 0.05, "largest_move_of_a_host_atom_Å": 0.07, "the_cell's_moment_μB": 2, "moment_on_the_guest_μB": 1.84, "highest_filled_orbital": {"eV": -0.36, "percent_on_the_guest": 4}, "lowest_empty_orbital": {"eV": 1.03, "percent_on_the_guest": 33}}, "0": {"nearest_atoms_Å": {"Sb": [2.68, 2.68, 2.68, 2.68]}, "guest_off_its_site_Å": 0.11, "largest_move_of_a_host_atom_Å": 0.12, "the_cell's_moment_μB": 3, "moment_on_the_guest_μB": 2.4, "highest_filled_orbital": {"eV": 0.36, "percent_on_the_guest": 31}, "lowest_empty_orbital": {"eV": 1.25, "percent_on_the_guest": 38}}, "-1": {"nearest_atoms_Å": {"Sb": [2.69, 2.7, 2.7, 2.71]}, "guest_off_its_site_Å": 0.07, "largest_move_of_a_host_atom_Å": 0.11, "the_cell's_moment_μB": 4, "moment_on_the_guest_μB": 2.91, "highest_filled_orbital": {"eV": 0.62, "percent_on_the_guest": 37}, "lowest_empty_orbital": {"eV": 1.55, "percent_on_the_guest": 35}}}}}, "structure": {"host": {"relaxed_in": "r²SCAN+rVV10", "relaxed_by": "our DFT code", "cell": {"a": 4.338, "c": 6.129}, "sites": [["Ga", "1a", 0, 0, 0], ["Al", "1c", 0.5, 0.5, 0.5], ["Sb", "2g", 0, 0.5, 0.2487]], "starting_structure": "an ordered model of a disordered alloy, made by putting other elements into a structure from the Materials Project or the Crystallography Open Database and relaxing it with the learned potential PET-OMat"}, "defect_in_r²SCAN+rVV10": {"supercell_vectors_Å": [[-4.338, -8.677, -6.129], [4.338, -8.677, 6.129], [-8.677, 4.338, 6.129]], "the_16_nearest_atoms_from_the_guest_by_charge_Å": {"+1": [["Sb", 2.16, 0.0, -1.57], ["Sb", -2.17, 0.0, -1.56], ["Sb", 0.0, 2.22, 1.48], ["Sb", -0.01, -2.23, 1.47], ["Al", 2.19, -2.17, 3.01], ["Al", 2.2, 2.17, 3.02], ["Al", -2.19, 2.16, 3.03], ["Al", -2.19, -2.18, 3.03], ["Ga", 4.36, -0.01, -0.03], ["Ga", -4.38, 0.0, -0.02], ["Al", -2.15, 2.19, -3.13], ["Al", -2.15, -2.19, -3.14], ["Ga", 0.01, 4.39, -0.1], ["Al", 2.16, -2.19, -3.13], ["Al", 2.17, 2.19, -3.14], ["Ga", 0.01, -4.4, -0.11]], "0, not settled": [["Sb", 0.01, 2.15, 1.53], ["Sb", 0.01, -2.16, 1.52], ["Sb", 2.16, 0.0, -1.53], ["Sb", -2.16, -0.01, -1.53], ["Ga", 0.01, 4.34, -0.01], ["Ga", 0.02, -4.35, -0.01], ["Al", -2.18, 2.17, 3.07], ["Al", -2.18, -2.17, 3.07], ["Ga", -4.35, 0.0, 0.0], ["Al", 2.19, -2.17, 3.07], ["Al", 2.2, 2.17, 3.06], ["Al", -2.16, 2.19, -3.08], ["Ga", 4.36, -0.01, -0.01], ["Al", -2.16, -2.19, -3.09], ["Al", 2.17, -2.19, -3.08], ["Al", 2.18, 2.19, -3.09]]}}}, "notes": {"on all the methods": ["Charges from +3 to −3 were calculated, in a supercell of 48 atoms whose images lie 11.5 Å apart. There, at one mean-value k-point, away from Γ, VASP relaxed 44 defect structures with PBEsol, and then, with r²SCAN+rVV10, the best at each charge that the defect held. A relaxation stops, often at its first step in the second functional, once it is predicted to gain under 4 meV more in the first or 8 meV in the second (16 after its first step), and that gain is counted. One that runs out of steps may have up to 50 meV left. The size correction (after Kumagai and Oba) uses a static permittivity of 13.6. Of the structures in PBEsol, 12 began from random distortions, at charges of +1, 0 and −1. Where PBEsol left other forms near the best there, the lowest few were relaxed in r²SCAN+rVV10 too. That stage found no clearly lower state that is counted.", "Only the nearest neighbours are listed, so longer bonds may be left out.", "Every value leaves out spin–orbit coupling, which in r²SCAN+rVV10 narrows the host's gap by 0.21 eV (28%). It is strong in the 5d shell of W, so any level or spin that involves that shell is less sure.", "The host was relaxed with its symmetry kept. On a coarser k-mesh that both codes took, VASP's gap with the supercell's PAW files differs from our DFT code's in HSE06 by +0.032 eV (+2.9%), and in DD-RSH-CAM by +0.132 eV (+11.2%). The conduction-band bottom is set by our DFT code's gap, so depths below it from VASP's cells would change by as much against VASP's own.", "DD-RSH-CAM's share of exact exchange comes from the electronic permittivity in r²SCAN, and wasn't made self-consistent. Fitted to the screening in the random-phase approximation on r²SCAN's bands, its inverse range is 1.15 Å⁻¹.", "The search can still miss a lower structure. In 91 settled defects of a random sample, twelve further random starting structures at each charge that they held lowered the least energy at some Fermi level by over 0.1 eV in 11, in r²SCAN's first supercell. The median of those falls was 0.4 eV (17% of the gap), and the largest 1.9 eV. Counting unstable charges too, 27 of 424 states fell by over 0.1 eV. This record's values include no such further random structures.", "To scale any error here, 0.1 eV is 9.1% of this crystal's gap in HSE06. The tests and other runs of ours that the methods' notes cite mostly used earlier builds of the programs."], "on r²SCAN+rVV10": ["Aligned by the mean electrostatic potential, HSE06's valence-band top lies 0.23 eV below r²SCAN+rVV10's, and its conduction-band bottom 0.13 eV above r²SCAN+rVV10's, whose gap is 0.73 eV with the supercell's settings. Unless it is said below, a deep level stays put while those edges move, so its depth changes by that edge's shift.", "With r²SCAN+rVV10, VASP also relaxed the states that are stable or nearly so in a larger supercell, of 96 atoms whose images lie 15.0 Å apart, and corrected them likewise. That changed their energies by +0.13 eV at +1, +0.13 eV at 0 and +0.11 eV at −1. In that cell they and the perfect crystal were last relaxed with four k-points in place of one, which by itself changed their energies by up to 0.07 eV. The results include those changes, while the structures and the relaxation that follows a capture are the first cell's. Any other charge takes the change of the nearest one that was repeated. Counting from the valence-band top, the first cell alone gave (+1/0) at 0.68 eV. A still larger cell might move the formation energy by up to as much again, either way.", "No negative state was found to be stable in the gap (though the crossing (0/−1) lies only 0.02 eV inside the conduction band).", "At a charge of +1, with two unpaired electrons and 85% of the atoms' spin on one W, it has 4 Sb at 2.67 Å, where Ga had 4 Sb at 2.65 Å. At a charge of 0, with one unpaired electron and 83% of the atoms' spin on one W, it has 4 Sb at 2.64 Å, where Ga had 4 Sb at 2.65 Å.", "These energies put the crystal 4 meV per atom above its competing phases of other formulas, which is within the functional's error, so it is taken as level with them, which narrows the chemical potentials' range or fixes them.", "At a charge of 0 the defect can capture a hole from the valence-band top, which frees 0.68 eV. The atoms then move, by 1.8 amu^½ Å in mass-weighted distance, and give 0.06 eV to phonons, so the emission peaks at 0.62 eV. Of that relaxation, 0.02 eV is the correction for the cell's size, mostly for the ions' polarisation beyond it. The motion and its forces are only those within the cell. They relax too little within the cell for the phonons' energy to be told from noise, but by a classical estimate the band is 0.13 eV wide at half its height at 300 K. As it came, that energy is 22 meV, for a Huang–Rhys factor of 2.9, which is only for information. The two states' parabolas cross 1.5 eV up, which is the classical barrier to capture without light. Any error in HSE06's gap passes into these energies. This isn't the light of a transition within W's own d or f shells, which wasn't calculated. With so little relaxation the barrier can't be told from noise either. In our tests of an earlier version of this method in GaN, emission peaks were 0.15 to 0.9 eV too low, or 4 to 26% of its gap.", "Where W has a partly filled d or f shell, its levels are less sure, since r²SCAN misplaces such a shell. The spin isn't settled, since in the first supercell, with three unpaired electrons the charge of 0 lies only about 0.06 eV higher than with one.", "With the Fermi level at the valence-band top, the formation energy is 4.20 eV at a charge of +3 and 8.45 eV at −3. By these runs those charges are never stable, and in a larger cell the defect may not keep them.", "The chemical potentials rest on energies at 0 K in r²SCAN+rVV10, by our DFT code, of the elements, the host and any competing phases, each relaxed within its symmetry and searched for lower magnetic states in small cells. Those phases were picked from lists of known and predicted crystals by earlier calculations and learned potentials' estimates, so one may have been missed. Unmeasured cells that seem to be only the host with a little of the guest weren't counted."], "on HSE06": ["Our DFT code then relaxed the perfect cell and nine of the defect's structures in HSE06, on the same lattice but without dispersion forces. The perfect cell's atoms moved by up to 0.01 Å, which gained 0.00 eV, and the defect's structures were given the same moves beforehand. The valence-band top and the gap of 1.09 eV are HSE06's by our DFT code for the crystal's own cell, whose atoms were relaxed likewise, but on a k-mesh and with its symmetry kept. That hardly changed the gap.", "At each structure's end our DFT code searched for a lower electronic state, with the net spin free. The atoms were held in that search, so it can miss a state that is lower only once they have moved. At a charge of −1 the state that counts is that search's, with four unpaired electrons, and lies 0.15 eV below the state with two unpaired electrons from which the search began, which is part of its gain on relaxing.", "At a charge of 0 the defect was also relaxed from the structure and spin that it has in DD-RSH-CAM, which gave no clearly lower state that it holds tightly.", "With r²SCAN+rVV10, VASP also relaxed the states that are stable or nearly so in a larger supercell, of 96 atoms whose images lie 15.0 Å apart, and corrected them likewise. That changed their energies by +0.13 eV at +1, +0.13 eV at 0 and +0.11 eV at −1. In that cell they and the perfect crystal were last relaxed with four k-points in place of one, which by itself changed their energies by up to 0.07 eV. HSE06 wasn't run in that cell, and its energies at those charges are given the same changes. Any other charge takes the change of the nearest one that was repeated.", "As the Fermi level rises through the gap, the defect's charge goes from +1 to 0, then −1. (+1/0) lies 0.63 eV above the valence-band top and 0.46 eV below the conduction-band bottom. (0/−1) lies 0.99 eV above the valence-band top and 0.10 eV below the conduction-band bottom.", "Counting from the valence-band top, the study from r²SCAN+rVV10's energies, in the same gap, has (+1/0) at 0.68 eV.", "At a charge of +1, with two unpaired electrons and 87% of the atoms' spin on one W, it has 4 Sb at 2.66 Å, where Ga had 4 Sb at 2.65 Å. At a charge of 0, with one unpaired electron and 81% of the atoms' spin on one W, it has 4 Sb at 2.64 Å, where Ga had 4 Sb at 2.65 Å. At a charge of −1, with four unpaired electrons and 71% of the atoms' spin on one W, it has 4 Sb at 2.70 Å, where Ga had 4 Sb at 2.65 Å.", "The defect's own relaxation in HSE06 gained 0.01 eV at +3, 0.00 eV at +1, 0.00 eV at 0, 0.16 eV at −1, 0.01 eV at −2 and 0.01 eV at −3.", "At a charge of 0 the defect can capture a hole from the valence-band top, which frees 0.63 eV. The atoms then move, by 1.8 amu^½ Å in mass-weighted distance, and give 0.09 eV to phonons, so the emission peaks at 0.54 eV. Of that relaxation, 0.02 eV is the correction for the cell's size, mostly for the ions' polarisation beyond it. The motion and its forces are only those within the cell. They relax too little within the cell for the phonons' energy to be told from noise, but by a classical estimate the band is 0.16 eV wide at half its height at 300 K. As it came, that energy is 23 meV, for a Huang–Rhys factor of 3.8, which is only for information. The two states' parabolas cross 0.86 eV up, which is the classical barrier to capture without light. Any error in HSE06's gap passes into these energies. This isn't the light of a transition within W's own d or f shells, which wasn't calculated. With so little relaxation the barrier can't be told from noise either. This hybrid's light, as it's calculated here, wasn't checked against measurement.", "Where W has a partly filled d or f shell, its levels are less sure, since its starting structures and spins come from semilocal functionals, and a hybrid too can misplace such a shell.", "The level (0/−1) lies so near the conduction-band bottom that the charge −1 may not be stable."], "on DD-RSH-CAM": ["Our DFT code then relaxed the perfect cell and eight of the defect's structures in DD-RSH-CAM, on the same lattice but without dispersion forces. The perfect cell's atoms moved by up to 0.02 Å, which gained 0.02 eV, and the defect's structures were given the same moves beforehand. The valence-band top and the gap of 1.16 eV are DD-RSH-CAM's by our DFT code for the crystal's own cell, whose atoms were relaxed likewise, but on a k-mesh and with its symmetry kept. That narrowed the gap by 0.01 eV. DD-RSH-CAM's share of exact exchange falls from 100% at short range to 8% at long range, which is the inverse of the crystal's electronic permittivity, and is half way between at 0.4 Å.", "At each structure's end our DFT code searched for a lower electronic state, with the net spin free. The atoms were held in that search, so it can miss a state that is lower only once they have moved. At a charge of +3 it found a state 0.09 eV lower, with a net moment of 2.0 μB, which isn't counted, since a carrier is in a band or a wide orbital there, which gains too much by exchange with itself in so small a cell. At a charge of −1 the state that counts is that search's, with four unpaired electrons, and lies 0.20 eV below the state with two unpaired electrons from which the search began, which is part of its gain on relaxing.", "With r²SCAN+rVV10, VASP also relaxed the states that are stable or nearly so in a larger supercell, of 96 atoms whose images lie 15.0 Å apart, and corrected them likewise. That changed their energies by +0.13 eV at +1, +0.13 eV at 0 and +0.11 eV at −1. In that cell they and the perfect crystal were last relaxed with four k-points in place of one, which by itself changed their energies by up to 0.07 eV. DD-RSH-CAM wasn't run in that cell, and its energies at those charges are given the same changes. Any other charge takes the change of the nearest one that was repeated.", "As the Fermi level rises through the gap, the defect's charge goes from +1 to 0, then −1. (+1/0) lies 0.59 eV above the valence-band top and 0.57 eV below the conduction-band bottom. (0/−1) lies 1.02 eV above the valence-band top and 0.14 eV below the conduction-band bottom.", "Counting from the valence-band top, the study from r²SCAN+rVV10's energies, in HSE06's gap of 1.1 eV, has (+1/0) at 0.68 eV. That puts (+1/0) 0.41 eV below HSE06's conduction-band bottom.", "At a charge of +1, with two unpaired electrons and 90% of the atoms' spin on one W, it has 4 Sb at 2.66 Å, where Ga had 4 Sb at 2.66 Å. At a charge of 0, with three unpaired electrons and 80% of the atoms' spin on one W, it has 4 Sb at 2.68 Å, where Ga had 4 Sb at 2.66 Å. At a charge of −1, with four unpaired electrons and 73% of the atoms' spin on one W, it has 4 Sb at 2.70 Å, where Ga had 4 Sb at 2.66 Å.", "The defect's own relaxation in DD-RSH-CAM gained 0.02 eV at +3, 0.01 eV at +1, 0.01 eV at 0, 0.21 eV at −1, 0.01 eV at −2 and 0.02 eV at −3.", "At a charge of 0 the defect can capture a hole from the valence-band top, which frees 0.59 eV. The atoms then move, by 3.8 amu^½ Å in mass-weighted distance, and give 0.15 eV to phonons, so the emission peaks at 0.44 eV. Of that relaxation, 0.02 eV is the correction for the cell's size, mostly for the ions' polarisation beyond it. The motion and its forces are only those within the cell. By the forces that set off that motion, the phonons' mean energy is 21 meV, and so the Huang–Rhys factor is 7.1. That makes the band 0.13 eV wide at half its height in the cold, and 0.21 eV at 300 K. The two states' parabolas cross 0.34 eV up, which is the classical barrier to capture without light. Any error in DD-RSH-CAM's gap passes into these energies. Stiff modes rule the phonons' mean energy, so the Huang–Rhys factor is a lower bound. This isn't the light of a transition within W's own d or f shells, which wasn't calculated. This hybrid's light, as it's calculated here, wasn't checked against measurement. This capture's relaxation rests on one k-point in the first supercell, and has no usable check on more. ", "Where W has a partly filled d or f shell, its levels are less sure, since its starting structures and spins come from semilocal functionals, and a hybrid too can misplace such a shell."]}, "run_times": ["HSE06 single point, with a search for lower states, in our DFT code, 2 runs (48 atoms): 175 to 322 s each on 8 vCPUs (AMD EPYC, Intel Xeon).", "HSE06 relaxation, with a search for lower states, in our DFT code, 10 runs (48 atoms): 96 to 1,561 s each on 8 vCPUs (AMD EPYC, Intel Xeon).", "HSE06 band edges of the host in our DFT code, 2 runs (4 atoms): 9 to 13 s each on 16 vCPUs (AMD EPYC, Intel Xeon).", "HSE06 relaxation of the host's own cell in our DFT code (4 atoms): 20 s on 8 vCPUs (Intel Xeon).", "DD-RSH-CAM single point, with a search for lower states, in our DFT code, 2 runs (48 atoms): 253 to 326 s each on 8 vCPUs (AMD EPYC, Intel Xeon).", "DD-RSH-CAM relaxation, with a search for lower states, in our DFT code, 9 runs (48 atoms): 146 to 3,983 s each on 8 vCPUs (AMD EPYC, Intel Xeon).", "DD-RSH-CAM band edges of the host in our DFT code, 2 runs (4 atoms): 12 s each on 16 vCPUs (AMD EPYC).", "DD-RSH-CAM relaxation of the host's own cell in our DFT code (4 atoms): 11 s on 8 vCPUs (AMD EPYC).", "HSE06 single point of a reference in our DFT code, 2 runs (1 to 4 atoms): 14 to 31 s each on 8 vCPUs (AMD EPYC).", "r²SCAN+rVV10 single point, with a search for lower states, in our DFT code, 3 runs (48 atoms): 51 to 129 s each on 8 vCPUs (AMD EPYC).", "r²SCAN+rVV10 single point of a reference in our DFT code, 2 runs (1 to 4 atoms): 4 to 6 s each on 8 vCPUs (AMD EPYC)."]}